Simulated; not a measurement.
{"step": "CH3C(O)O* + O* → CH2C(O)O* + OH*", "face": "Cu(111)", "about": "Part of a network of reactions for the thermal atomic layer deposition of Cu on itself. The slab was cut from the crystal at rev-vdW-DF2's lattice (a = 3.608 Å), and is 6.2 Å thick, with its lowest 50% of atoms held. In rev-vdW-DF2's tests of this slab with Cl, CO and an adatom, a finer k-mesh than the energies' moved an energy of adsorption by up to 0.02 eV (1.4%), a wider cell (where the site was the same) by 0.03 eV (2.2%), and more held layers by 0.04 eV (3.0%), where the percentages are of those energies' mean size.", "method": "Plane-wave PAW DFT in our DFT code. rev-vdW-DF2 made the structures and vibrations, from starts that learned potentials proposed, and r²SCAN+rVV10, optB88-vdW and RPBE are single points on those structures. optB88-vdW is close kin to rev-vdW-DF2, so their agreement shows little, and RPBE has no dispersion, so it binds large fragments too weakly. A star marks what is adsorbed. Each fragment is alone in its cell on a clean face, where a film that grows is crowded and rough. Energies are electronic, with no zero-point energy unless they say so. The slab is Cu64, with its lowest 32 atoms held, in a cell of 0.90 nm² by 25 Å, with a dipole correction. Its k-mesh is 2×2 shifted for structures and 4×4 shifted for energies, which are extrapolated from a Gaussian smearing of 0.2 eV. Each energy had a search for lower electronic states. rev-vdW-DF2's also tested for a magnet, and the other methods have spin only where it found one. Wavenumbers are with the slab held still, so by the reduced mass the stretch of a bond to one of its atoms is too low, by up to about half where that atom is much the lighter. Reactants and products are each at their lowest found, and apart, from runs that aren't among those timed here. Atoms count as bonded within 1.22 times the sum of their covalent radii plus 0.1 Å, and hollows of different stacking aren't told apart.", "search": "The learned potential PET-MAD began 18 scans and 40 guesses with the bonds half made, and refined the lowest, which it also tried at 24 other places. Another learned potential climbed from 32 copies of the lowest tops. DFT tried 4 of the lowest paths, and a lower one may exist. Moves between sites and conformers are taken to be faster than the step. One calculator jumped between all these structures, which is the likely cause of any warning on its trajectory's energy.", "known_errors": ["Against 15 barriers of small molecules on Ru, Rh, Ir and NiAl, derived from measurements (three are those of functionals that match molecular beams, one of them RPBE), the mean absolute error was 0.41 eV (46% of the mean size) in rev-vdW-DF2, 0.50 (55%) in r²SCAN+rVV10, 0.35 (39%) in optB88-vdW and 0.16 (18%) in RPBE. On average rev-vdW-DF2 put the 7 from the gas 0.56 eV (77%) too low, the 5 splittings on the surface 0.29 eV (31%) too low and the 3 recombinations 0.28 eV (22%) too high. In rev-vdW-DF2, 29 differences between them of over 0.2 eV (0.87 on average) were 58% off, and 86% had the right sign. So rev-vdW-DF2 missed our pass mark (0.2 eV and 25%, with differences under 50% off and 85% right in sign). RPBE met it. Trends between faces are barely tested. No measured case had a halogen, a precursor or a large ligand, or was on Mo or a silicide.", "A random 162 steps were searched again on PET-MAD alone, about three times as hard and from another seed. In rev-vdW-DF2 its top was over 0.1 eV lower (about 14% of a typical barrier) in 24, and that much higher in 11. Only 10 of the lower ones were converged saddles that lead to the products, and those were at most 0.5 eV lower.", "As a test of the program alone, VASP made r²SCAN+rVV10 single points on the same structures for 1099 steps of smaller fragments without spin. Its barriers differed from our DFT code's by a mean 0.004 eV (0.6% of their mean size), and by at most 0.03."], "outcome": "In DFT a rough band between a minimum of the reactants and one of the products showed no saddle above both, so the top is the highest minimum on it.", "top_above_the_reactants_eV": {"rev-vdW-DF2": 1.06, "r²SCAN+rVV10": 1.03, "optB88-vdW": 1.07, "RPBE": 1.3, "range": "0.27 eV, 24% of their mean size (0.04 eV without RPBE)"}, "reaction_energy_eV": {"rev-vdW-DF2": 0.61, "r²SCAN+rVV10": 0.4, "optB88-vdW": 0.68, "RPBE": 1.1, "range": "0.70 eV, 100% of their mean size (0.28 eV without RPBE)", "signs": "agree"}, "rates": {"about": "By transition-state theory, at kT/h over the highest in free energy of the top and the two sides, with no tunnelling, diffusion or count of equivalent paths. Where two fragments meet, a constant is per site, and is to be multiplied by both coverages. The adsorbate's atoms vibrate harmonically on a rigid slab, with imaginary modes and those under 50 cm⁻¹ raised to that, which understates the entropy of what is loosely bound.", "°C": [200, 300, 400], "forward": {"rev-vdW-DF2_zero_point_change_to_the_top_eV": -0.08, "rev-vdW-DF2_prefactor_over_the_top_at_300_°C_per_s": "6.7e+12", "log10_rate_constant_per_s": {"rev-vdW-DF2": [2.2, 4.2, 5.6], "r²SCAN+rVV10": [2.5, 4.4, 5.8], "optB88-vdW": [2.2, 4.1, 5.5], "RPBE": [-0.4, 2.0, 3.8], "range": [2.9, 2.4, 2.0], "range_without_RPBE": [0.3, 0.3, 0.3]}}, "backward": {"rev-vdW-DF2_zero_point_change_to_the_top_eV": -0.02, "rev-vdW-DF2_prefactor_over_the_top_at_300_°C_per_s": "6.2e+13", "log10_rate_constant_per_s": {"rev-vdW-DF2": [9.1, 10.0, 10.7], "r²SCAN+rVV10": [7.2, 8.4, 9.3], "optB88-vdW": [9.8, 10.6, 11.1], "RPBE": [11.7, 12.2, 12.5], "range": [4.5, 3.8, 3.2], "range_without_RPBE": [2.6, 2.2, 1.8]}}}, "in_rev-vdW-DF2": {"apart": {"CH3C(O)O*": "O to 1 Cu (×2)", "O*": "O to 3 Cu", "CH2C(O)O*": "C to 1 Cu (×2); O to 2 Cu; O to 1 Cu", "OH*": "O to 3 Cu"}, "along_the_path": {"before": {"eV_against_the_top_on_the_structures_mesh": -1.14, "parting_C1–H4_Å": 1.1, "forming_H4–O8_Å": 3.6, "bonded": "O to 1 Cu (×2); O to 3 Cu"}, "top": {"eV_against_the_top_on_the_structures_mesh": 0.0, "parting_C1–H4_Å": 3.11, "forming_H4–O8_Å": 0.98, "bonded": "O to 2 Cu; O to 1 Cu; O to 3 Cu"}, "after": {"eV_against_the_top_on_the_structures_mesh": 0.0, "parting_C1–H4_Å": 3.11, "forming_H4–O8_Å": 0.98, "bonded": "O to 2 Cu; O to 1 Cu; O to 3 Cu"}}, "at_the_top": {"bonds_to_the_slab_Å": {"O6–Cu(s)": [2.02, 2.05], "O7–Cu(s)": [1.93], "O8–Cu(s)": [1.99, 2.0, 2.06]}, "own_bonds_Å": {"C1–H2": 1.09, "C1–H3": 1.09, "C1–C5": 1.38, "C5–O6": 1.36, "C5–O7": 1.31, "H4–O8": 0.98}, "bader_charge_e": -1.58, "bader_charges_e": {"C1": -0.06, "H2": 0.04, "H3": 0.04, "H4": 0.57, "C5": 1.19, "O6": -1.11, "O7": -1.11, "O8": -1.14}, "work_function_eV": {"clean": 5.02, "with_it": 4.99}, "d_band_centre_of_the_bonded_atoms_when_clean_eV": -2.44, "largest_move_of_a_slab_atom_Å": 0.12, "wavenumbers_cm-1": "25 67 83 183 195 219 272 279 372 492 511 543 577 639 644 738 893 976 1205 1325 1461 3093 3198 3593", "structure_Å": "C1 0.00 0.00 3.69; H2 -0.04 -1.02 4.06; H3 -0.23 0.83 4.36; H4 -2.68 0.68 2.27; C5 0.44 0.26 2.41; O6 0.77 -0.78 1.61; O7 0.51 1.47 1.93; O8 -2.88 0.74 1.32; Cu(s) -0.42 -0.78 -0.03; Cu(s) 2.15 -0.67 0.09; Cu(s) 0.91 1.61 0.04; Cu(s) -2.98 -0.80 0.05; Cu(s) -4.30 1.55 0.08; Cu(s) -1.61 1.58 0.02"}}, "notes": ["Another path has a saddle in rev-vdW-DF2, at +0.12 eV from this top."], "run_times": ["a search for a fragment's poses with the learned potential PET-MAD (71 atoms): 434 s on 16 vCPUs (AMD EPYC).", "a search for a step's saddles with the learned potential PET-MAD (72 atoms): 639 s on 16 vCPUs (AMD EPYC).", "rev-vdW-DF2 search for a saddle and its ends in our DFT code, with the learned potential PET-MAD choosing the steps, 2 runs (72 atoms): 153 to 2,026 s each on 16 vCPUs (AMD EPYC).", "rev-vdW-DF2 relaxation of a slab in our DFT code (64 atoms): 33 s on 16 vCPUs (AMD EPYC).", "rev-vdW-DF2 single point on a slab in our DFT code, with a search for lower electronic states, 3 runs (64 to 72 atoms): 22 to 1,222 s each on 16 vCPUs (AMD EPYC, Intel Xeon).", "r²SCAN+rVV10 single point on a slab in our DFT code, with a search for lower electronic states, 2 runs (64 to 72 atoms): 210 to 392 s each on 16 vCPUs (AMD EPYC, Intel Xeon).", "optB88-vdW single point on a slab in our DFT code, with a search for lower electronic states, 2 runs (64 to 72 atoms): 71 to 73 s each on 16 vCPUs (AMD EPYC, Intel Xeon).", "RPBE single point on a slab in our DFT code, with a search for lower electronic states, 2 runs (64 to 72 atoms): 50 to 67 s each on 16 vCPUs (AMD EPYC).", "searches for saddles and their ends with a learned potential, and not DFT (72 atoms): 13 s on one shared H100.", "rev-vdW-DF2 force constants of an adsorbate by finite differences in our DFT code, 2 runs (72 atoms): 343 to 397 s each on 16 vCPUs (AMD EPYC)."]}